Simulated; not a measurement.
{"formula": "FeRhPd2", "space_group": "P4mm", "property": "relaxed structure and formation energy", "method": {"name": "r²SCAN", "program": "dft", "known_error": "On magnetic metals in our tests, it missed measured formation enthalpies by 0.08 eV per atom and volumes by 2% on average. Its competing phases and elements may have used any of our builds. Put on one zero, their energies agreed within 0.13 meV per atom in nine of ten, but about one magnetic run in fifty ended in another state."}, "notes": ["A learned potential took the relaxation's first steps, and DFT finished it. No distortion of lower symmetry was looked for, except any that an order of spins or orbitals brings, so the crystal may be unstable against one.", "The hull is built from a list of measured and predicted phases of these elements, in the same method. Most of those were relaxed by a learned potential and then loosely by DFT, which in a few left the potential's cell as it was.", "In our tests the cohesive energies of 22 transition metals missed by 0.4 eV per atom on average, and a compound carries its elements' errors in proportion.", "The states at the Fermi level are averaged over about 0.1 eV.", "A label such as Pd1 counts that element's sites, in the structure's order.", "The formation energy is relative to ferromagnetic bcc Fe, fcc Rh and fcc Pd (ferromagnetic in r²SCAN, unlike the real metal; the moments lower that metal by about 10 meV per Pd atom).", "Our list of phases has no other structure of this formula, so none was compared.", "r²SCAN puts the magnetic metals Cr, Fe and Co too low in energy beside many of their compounds, so one that has been made can seem unstable, most of all where that element is among its competing phases. In our tests, the formation energies of CoSb, Co₂P, Zr₂Co, HfCo₂, FeGe, FeSi and Cr₃Si lay about 0.1 to 0.2 eV per atom above measured ones, but those of Pt's alloys with Cr or Fe (CrPt₃, FePt, FePt₃ and Fe₃Pt) lay about as far below.", "The calculation leaves out spin–orbit coupling, which is strong on Rh, and can change or remove the moments, and with them the order and any gap.", "r²SCAN can give a metal moments that are too large, or that the real one lacks, and can choose the wrong order."], "values": {"formation_energy_eV_per_atom": -0.095, "energy_above_hull_meV_per_atom": 58, "cohesive_energy_eV_per_atom": 4.67, "band_gap_eV": 0.0, "states_at_fermi_level_per_eV_per_atom": 0.6, "unenhanced_sommerfeld_coefficient_mJ_per_K2_per_mol_of_atoms": 1.42, "density_g_per_cm3": 10.82, "volume_Å3_per_atom": 14.25, "magnetic_order": "ferromagnetic", "kind_of_order_is_decided_in_this_method": true, "net_moment_μB_per_formula_unit": 4.91, "dimensions_of_bonding": 3, "is_polar": true, "nearest_neighbours_Å": {"Fe–Rh": 2.54, "Fe–Pd": 2.62, "Rh–Pd": 2.78}, "neighbours": {"Fe": "4 Rh at 2.54 Å, 4 Pd at 2.62 Å and 4 Fe at 2.81 Å [cuboctahedron]", "Rh": "4 Fe at 2.54 Å, 4 Pd at 2.78 Å and 4 Rh at 2.81 Å [cuboctahedron]", "Pd1": "4 Rh at 2.78 Å and 8 Pd at 2.81 Å [cuboctahedron]", "Pd2": "4 Fe at 2.62 Å and 8 Pd at 2.81 Å [cuboctahedron]"}, "lowest_mixture_of_other_formulas": [{"formula": "Fe2Pd7", "space_group": "Fmmm", "share_of_atoms": 0.643, "formation_energy_eV_per_atom": -0.157, "structure_is_by_analogy": true}, {"formula": "FeRh7", "space_group": "Fm-3m", "share_of_atoms": 0.191, "formation_energy_eV_per_atom": -0.065, "structure_is_from": "Alexandria"}, {"formula": "FeRh", "space_group": "Pm-3m", "share_of_atoms": 0.167, "formation_energy_eV_per_atom": -0.235, "structure_is_from": "the Materials Project"}], "energy_above_that_mixture_meV_per_atom": 58}, "structure": {"cell": {"a": 2.806, "c": 7.24}, "sites": [["Fe", "1a", 0, 0, 0], ["Rh", "1b", 0.5, 0.5, 0.2194], ["Pd", "1a", 0, 0, 0.4884], ["Pd", "1b", 0.5, 0.5, 0.7634]], "relaxed_in": "r²SCAN", "before_relaxation": {"source": "a calculated one from the Alexandria database", "space_group": "P4mm", "cell": {"a": 2.749, "c": 7.621}, "sites": [["Fe", "1a", 0, 0, 0], ["Rh", "1b", 0.5, 0.5, 0.2264], ["Pd", "1a", 0, 0, 0.4906], ["Pd", "1b", 0.5, 0.5, 0.7616]]}}, "run_times": {"relaxation_and_ground_state": ["The learned potential PET-OMat, first guess at the structure, which DFT may not use (4 atoms): 9 s on 4 vCPUs (Intel Xeon).", "r²SCAN single point, 14 runs: from 7 s (4 atoms, 144 k-points, spin-polarised) to 54 s (8 atoms, 810 k-points, spin-polarised) on 4 vCPUs (AMD EPYC), summing to 4.7 min.", "r²SCAN single point, 4 runs (spin-polarised): from 21 s (8 atoms, 1,944 k-points) to 35 s (16 atoms, 256 k-points, light settings) on 16 vCPUs (AMD EPYC), summing to 1.8 min.", "r²SCAN relaxation (4 atoms, 726 k-points, spin-polarised, 7 steps): 38 s on 4 vCPUs (AMD EPYC).", "r²SCAN relaxation, 2 runs (spin-polarised): 25 s (8 atoms, 384 k-points, 7 steps) and 29 s (4 atoms, 3,888 k-points, 6 steps) on 16 vCPUs (AMD EPYC).", "r²SCAN single point with band energies (4 atoms, 3,888 k-points, bands at 333 k-points, spin-polarised): 20 s on 16 vCPUs (AMD EPYC).", "Together these used 71 vCPU-minutes."]}}